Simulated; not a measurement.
{"formula": "Na2PbF6", "space_group": "P4_2/mnm", "property": "Bader charges", "method": {"name": "r²SCAN, with Bader's analysis of the density", "program": "our DFT code", "known_error": "In our tests on over 100 crystals, our DFT code's and VASP's mean charges of an element differed by 0.01 e in the median, and by about 0.3 e at most, in perchlorates, where our DFT code's match a calculation with all the electrons."}, "notes": ["A Bader charge is not an oxidation state: in a salt it's usually smaller, and in an alloy it also counts how the atoms share the space.", "Our own script averages the atoms' charges, and gives any maximum of the density on a bond between two like atoms of a non-metal or metalloid to those atoms.", "The values leave out spin–orbit coupling.", "The remaining notes are on the crystal's structure and ground state.", "The gap of a halide in r²SCAN is typically 25 to 35% too narrow, by our tests."], "values": {"mean_charges_e": {"Na": 0.91, "Pb": 2.51, "F": -0.72}, "mean_basin_volumes_Å3": {"Na": 8.2, "Pb": 13.1, "F": 17.5}}, "structure": {"cell": {"a": 5.112, "c": 10.297}, "sites": [["Na", "4e", 0, 0, 0.3354], ["Pb", "2a", 0, 0, 0], ["F", "4f", 0.2876, 0.2876, 0], ["F", "8j", 0.3105, 0.3105, 0.3483]], "relaxed_in": "r²SCAN", "starting_structure": "a calculated one from the Alexandria database"}, "ground_state": {"method": "r²SCAN", "program": "our DFT code", "energy_above_hull_meV_per_atom": 0, "magnetic_order": "none"}, "run_times": {"this_property": ["Our DFT code, r²SCAN single point with Bader charges (18 atoms, 150 k-points): 28 s on 4 vCPUs (Intel Xeon)."]}}